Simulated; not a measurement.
{"material": "amorphous SiO₂/largely crystalline HfO₂ with an oxide layer of Pr", "family": "dipole layers between amorphous silica and largely crystalline hafnia", "design": {"dopant": "Pr", "codopant": null, "share": 50}, "added_cations_1e14_per_cm2": {"Pr": 7.26}, "method": "Learned potentials made this structure. NEP89 quenched the two films, and PET-MAD relaxed them, and then, with every mass set to 25 u, melted the middle of the stack at 5000 K, held it at 3200 K for 4.5 ps, cooled it to 1400 K in 9 ps and then to 100 K, and relaxed it. r²SCAN in our DFT code at 500 eV (PAW, Γ point, dipole correction) then relaxed it for up to 12 steps, towards 0.12 eV/Å. Atoms tagged 0 stayed where the potentials put them, and those tagged 2 moved as one body. The undoped stacks' and crystalline oxides' values were calculated beforehand in our DFT code, with the same PAW files. A threshold shift is the vacuum step of a blank, which is the same stack with a layer of HfO₂, less this stack's. The learned potential is poor for open 4f shells, so it melted La in place of Pr, and only the DFT relaxation tells the two apart. There Pr is trivalent, with its 4f electrons held in the core, so their levels are left out of the gap.", "check_against_measurements": "This method missed its check: for six elements, differences between mean shifts were 0.32 V off, where 0.25 was allowed and predicting no change gives 0.44. That supports a large change's direction, and not its size. The other quantities are unchecked. No measured shift was compared for Pr.", "limits": "There is no silicon channel, gate metal or fixed charge, and the layer was put at the interface by hand. The potentials have no explicit long-range electrostatics. PET-MAD's energies favour large dipoles more than r²SCAN's do, so it probably exaggerates differences between layers. The slab's free faces can set its gap. The melt's height is fixed by an assumed volume for each oxide, which the added thickness mostly repeats.", "note": "This is one small glass. Its step scatters from glass to glass by 0.6 to 1.2 V, depending on the layer, so only the mean of many is a prediction. A state's shares are as our DFT code divides it among the atoms, and another division would give other shares.", "caution": "Some of these results are doubtful; see the notes after them.", "zero_of_the_shifts": "The blank only adds HfO₂ to HfO₂, which should shift nothing, yet its vacuum step lies 0.26 ± 0.05 V from that of the stack with no layer, for an unknown cause. So the zero of these shifts is unsure by about that much, and those from the blank were mostly more negative than the measured ones.", "threshold_shift_of_all_cells_V": {"mean": -0.682, "standard_error": 0.071, "cells": 128, "mean_from_the_stack_with_no_layer": -0.417}, "r2SCAN": {"vacuum_step_hafnia_less_silica_eV": -0.523, "slab_gap_eV": 4.048, "highest_filled_state_shares": {"Si": 0.0, "O": 0.96, "Hf": 0.04, "Pr": 0.0}, "lowest_empty_state_shares": {"Si": 0.03, "O": 0.58, "Hf": 0.07, "Pr": 0.32}, "threshold_shift_V": -1.498, "largest_force_left_eV_per_angstrom": 0.092, "dopants": {"Pr": {"effective_coordination_number": 5.58, "oxygen_bond_angstrom": 2.403, "share_of_its_oxygens_on_Si": 0.4, "share_of_its_oxygens_on_Hf": 0.74}}, "Si_O_Si_bridges": 41, "oxygens_on_one_Si": 14, "O_O_bonds": 0}, "structure_from_the_learned_potentials": {"cell_angstrom": [10.5, 10.5, 29.0], "elements": "Si O O Si O O Si O O O O O O O O O O O Si Si O Si O O O O Si Si O O Si O O Si Si O Si O Si Si O O O O Si Si O O O O O O O Si Si O O O Si Si Si O O Si O O O Si O O O Si O Hf Hf O Hf O O O Hf O O Hf O O O O O O Hf Hf Hf O O O O Hf O Hf Hf O O Hf Hf O O Hf O Hf Hf O Hf O Hf O Hf O O O O O Hf O O Hf O O O Hf O O O O O O O O O O O Hf O Hf O O O O O O O Pr O Pr Pr Pr O Pr O O O Pr Pr Pr", "tags": "11011001011100100110111101100100010001010000011110010010001101101000101011122212211221222112121122221112122112222112111122112212112121122122111211111111111111111111", "positions_angstrom": [[1.359, 0.572, 10.973], [3.113, 6.572, 9.699], [6.627, 9.704, 5.19], [9.34, 2.022, 11.559], [9.302, 6.225, 11.464], [6.718, 4.893, 7.384], [4.509, 2.993, 8.097], [5.87, 2.955, 8.975], [7.6, 8.615, 7.482], [2.13, 4.6, 15.753], [6.817, 5.739, 12.211], [8.252, 9.408, 12.426], [5.556, 5.339, 5.047], [1.045, 4.351, 5.708], [4.028, 9.77, 9.651], [8.348, 3.036, 8.047], [1.243, 9.675, 5.321], [7.66, 4.644, 9.95], [1.573, 6.261, 10.28], [0.204, 8.68, 6.098], [4.208, 10.199, 14.09], [7.356, 10.27, 11.459], [5.911, 10.432, 12.293], [0.526, 7.171, 9.472], [4.457, 6.346, 7.167], [6.766, 9.617, 10.052], [2.938, 3.729, 14.596], [7.862, 9.688, 6.267], [9.864, 2.401, 6.01], [1.3, 4.673, 10.17], [4.021, 10.445, 8.207], [7.293, 3.114, 5.599], [2.915, 6.08, 5.074], [0.866, 3.19, 9.664], [3.371, 5.82, 8.229], [4.822, 3.277, 6.518], [7.117, 3.914, 8.628], [1.775, 1.942, 10.209], [1.555, 5.878, 5.963], [7.75, 5.954, 10.933], [3.652, 4.265, 8.647], [3.831, 10.454, 5.086], [1.917, 5.953, 7.545], [3.85, 1.557, 8.296], [6.113, 4.17, 6.045], [5.568, 0.597, 13.827], [7.302, 7.125, 9.83], [10.11, 7.624, 13.708], [8.009, 1.226, 11.126], [1.891, 1.73, 5.939], [5.171, 9.845, 7.225], [6.569, 0.157, 15.061], [8.015, 0.734, 6.756], [0.844, 2.901, 6.444], [10.447, 6.535, 12.595], [9.223, 9.119, 5.589], [2.683, 10.059, 7.371], [0.941, 3.118, 8.057], [0.144, 8.712, 9.25], [7.65, 8.552, 9.147], [2.395, 0.167, 5.885], [1.861, 3.122, 13.522], [0.085, 0.984, 11.953], [8.362, 2.306, 6.577], [1.022, 9.804, 10.038], [4.749, 7.971, 5.168], [0.517, 7.113, 5.706], [4.431, 6.442, 5.552], [9.125, 8.987, 9.641], [0.293, 8.938, 7.705], [9.913, 2.9, 10.329], [5.069, 9.499, 5.626], [2.517, 0.025, 11.949], [5.962, 2.185, 19.759], [6.949, 1.08, 16.986], [3.668, 9.113, 22.134], [4.785, 7.365, 22.422], [6.15, 0.362, 23.895], [2.11, 6.687, 19.418], [3.666, 5.618, 22.134], [4.783, 0.364, 22.42], [8.713, 0.012, 17.045], [4.686, 7.171, 20.31], [7.448, 9.107, 23.523], [3.668, 2.116, 22.132], [5.986, 9.914, 17.819], [8.918, 5.611, 22.134], [6.194, 2.108, 21.936], [8.593, 0.358, 23.945], [9.021, 2.929, 12.871], [4.119, 5.927, 16.09], [2.2, 9.112, 23.527], [0.244, 0.41, 16.863], [3.344, 3.866, 23.946], [2.284, 0.499, 16.691], [2.024, 3.973, 19.603], [8.592, 3.856, 23.944], [4.782, 3.866, 22.42], [8.597, 7.36, 23.951], [7.445, 2.107, 23.521], [1.761, 9.605, 19.812], [5.071, 7.386, 17.304], [10.287, 0.378, 20.317], [2.197, 2.114, 23.522], [3.668, 5.496, 19.694], [0.901, 3.864, 23.896], [8.919, 9.107, 22.133], [0.456, 5.631, 19.721], [7.599, 2.776, 16.131], [10.037, 7.359, 22.426], [10.033, 3.859, 22.421], [0.948, 9.102, 21.943], [7.448, 5.608, 23.523], [0.165, 1.816, 15.293], [5.388, 8.937, 19.526], [3.349, 7.366, 23.953], [8.873, 3.7, 17.477], [7.08, 7.828, 19.09], [5.25, 0.367, 20.305], [3.461, 9.163, 18.911], [6.196, 9.106, 21.939], [6.156, 7.36, 23.896], [0.671, 2.263, 19.886], [9.981, 3.861, 20.311], [6.151, 3.862, 23.894], [2.197, 5.614, 23.526], [10.038, 7.365, 20.277], [0.944, 2.108, 21.938], [7.688, 2.054, 18.756], [10.385, 3.469, 14.239], [6.195, 5.609, 21.938], [4.842, 3.797, 20.258], [0.945, 5.608, 21.94], [10.317, 5.304, 17.886], [2.237, 1.005, 19.527], [3.343, 0.365, 23.945], [8.917, 2.107, 22.13], [4.002, 4.928, 17.811], [0.906, 7.359, 23.901], [0.902, 0.364, 23.896], [9.44, 4.5, 15.629], [7.03, 6.674, 17.353], [0.584, 9.346, 18.265], [10.033, 0.358, 22.421], [5.619, 2.164, 13.593], [4.177, 4.733, 14.277], [8.601, 7.53, 16.486], [0.341, 9.687, 15.287], [0.333, 5.28, 13.516], [3.472, 2.391, 15.329], [6.147, 5.8, 15.659], [2.015, 0.727, 14.206], [0.012, 2.265, 17.963], [8.897, 9.135, 19.255], [3.965, 9.32, 16.542], [3.021, 2.642, 17.619], [2.834, 7.39, 15.71], [0.424, 6.524, 15.894], [1.418, 6.835, 11.796], [5.204, 1.962, 17.9], [7.541, 4.96, 18.139], [4.111, 8.96, 11.587], [6.613, 4.18, 14.023], [8.677, 9.177, 14.694]]}, "structure_after_r2SCAN": {"cell_angstrom": [10.5, 10.5, 29.0], "elements": "Si O O Si O O Si O O O O O O O O O O O Si Si O Si O O O O Si Si O O Si O O Si Si O Si O Si Si O O O O Si Si O O O O O O O Si Si O O O Si Si Si O O Si O O O Si O O O Si O Hf Hf O Hf O O O Hf O O Hf O O O O O O Hf Hf Hf O O O O Hf O Hf Hf O O Hf Hf O O Hf O Hf Hf O Hf O Hf O Hf O O O O O Hf O O Hf O O O Hf O O O O O O O O O O O Hf O Hf O O O O O O O Pr O Pr Pr Pr O Pr O O O Pr Pr Pr", "tags": "11011001011100100110111101100100010001010000011110010010001101101000101011122212211221222112121122221112122112222112111122112212112121122122111211111111111111111111", "positions_angstrom": [[1.291, 0.616, 10.961], [3.119, 6.571, 9.692], [6.627, 9.704, 5.19], [9.253, 2.05, 11.482], [9.341, 6.219, 11.412], [6.718, 4.893, 7.384], [4.509, 2.993, 8.097], [5.87, 2.958, 8.969], [7.6, 8.615, 7.482], [2.111, 4.66, 15.679], [6.874, 5.73, 12.209], [8.151, 9.41, 12.358], [5.556, 5.339, 5.047], [1.045, 4.351, 5.708], [4.007, 9.745, 9.627], [8.348, 3.036, 8.047], [1.243, 9.675, 5.321], [7.668, 4.646, 9.939], [1.579, 6.28, 10.271], [0.204, 8.68, 6.098], [4.164, 10.214, 14.03], [7.281, 10.278, 11.381], [5.823, 10.436, 12.185], [0.552, 7.205, 9.464], [4.457, 6.346, 7.167], [6.742, 9.628, 9.965], [2.884, 3.811, 14.484], [7.862, 9.688, 6.267], [9.864, 2.401, 6.01], [1.282, 4.698, 10.164], [4.021, 10.445, 8.207], [7.293, 3.114, 5.599], [2.915, 6.08, 5.074], [0.848, 3.215, 9.661], [3.371, 5.82, 8.229], [4.822, 3.277, 6.518], [7.117, 3.914, 8.628], [1.761, 1.985, 10.229], [1.555, 5.878, 5.963], [7.777, 5.955, 10.92], [3.652, 4.265, 8.647], [3.831, 10.454, 5.086], [1.917, 5.953, 7.545], [3.85, 1.557, 8.296], [6.113, 4.17, 6.045], [5.52, 0.616, 13.714], [7.312, 7.118, 9.825], [10.065, 7.656, 13.654], [7.949, 1.227, 11.029], [1.891, 1.73, 5.939], [5.171, 9.845, 7.225], [6.573, 0.171, 14.89], [8.015, 0.734, 6.756], [0.844, 2.901, 6.444], [10.453, 6.576, 12.558], [9.223, 9.119, 5.589], [2.683, 10.059, 7.371], [0.941, 3.118, 8.057], [0.134, 8.735, 9.25], [7.646, 8.543, 9.138], [2.395, 0.167, 5.885], [1.798, 3.191, 13.42], [0.001, 1.031, 11.913], [8.362, 2.306, 6.577], [0.982, 9.872, 9.997], [4.749, 7.971, 5.168], [0.517, 7.113, 5.706], [4.431, 6.442, 5.552], [9.115, 8.981, 9.637], [0.293, 8.938, 7.705], [9.876, 2.924, 10.273], [5.069, 9.499, 5.626], [2.414, 0.052, 11.956], [5.921, 2.185, 19.597], [6.891, 1.084, 16.836], [3.609, 9.099, 21.952], [4.726, 7.35, 22.241], [6.091, 0.348, 23.713], [2.071, 6.648, 19.186], [3.607, 5.604, 21.953], [4.724, 0.349, 22.238], [8.665, 0.016, 16.908], [4.626, 7.17, 20.134], [7.39, 9.093, 23.342], [3.609, 2.101, 21.951], [5.899, 9.913, 17.599], [8.859, 5.596, 21.953], [6.135, 2.093, 21.755], [8.534, 0.343, 23.764], [8.896, 2.976, 12.768], [4.061, 5.976, 15.987], [2.141, 9.098, 23.346], [0.193, 0.454, 16.725], [3.285, 3.851, 23.765], [2.233, 0.545, 16.534], [1.96, 3.949, 19.433], [8.534, 3.842, 23.763], [4.724, 3.852, 22.239], [8.538, 7.345, 23.77], [7.386, 2.093, 23.339], [1.681, 9.606, 19.634], [5.004, 7.404, 17.214], [10.231, 0.354, 20.127], [2.138, 2.1, 23.341], [3.638, 5.497, 19.532], [0.842, 3.85, 23.715], [8.86, 9.093, 21.952], [0.422, 5.612, 19.549], [7.525, 2.783, 15.957], [9.978, 7.345, 22.244], [9.974, 3.845, 22.24], [0.889, 9.088, 21.762], [7.389, 5.594, 23.342], [0.114, 1.937, 15.208], [5.322, 8.925, 19.323], [3.29, 7.352, 23.772], [8.811, 3.713, 17.319], [7.028, 7.851, 18.931], [5.216, 0.356, 20.115], [3.38, 9.171, 18.755], [6.137, 9.091, 21.758], [6.097, 7.345, 23.715], [0.607, 2.265, 19.715], [9.913, 3.855, 20.138], [6.092, 3.848, 23.713], [2.138, 5.6, 23.345], [10.019, 7.361, 20.091], [0.885, 2.093, 21.757], [7.646, 2.062, 18.584], [10.295, 3.512, 14.105], [6.136, 5.595, 21.757], [4.774, 3.77, 20.084], [0.886, 5.594, 21.759], [10.251, 5.289, 17.729], [2.163, 1.009, 19.316], [3.284, 0.351, 23.763], [8.858, 2.092, 21.949], [3.999, 4.912, 17.668], [0.847, 7.344, 23.72], [0.843, 0.35, 23.714], [9.319, 4.545, 15.462], [6.984, 6.69, 17.215], [0.551, 9.322, 18.052], [9.974, 0.344, 22.24], [5.532, 2.172, 13.467], [4.11, 4.819, 14.128], [8.58, 7.563, 16.4], [0.271, 9.861, 15.071], [0.368, 5.343, 13.495], [3.442, 2.48, 15.21], [6.083, 5.862, 15.529], [1.981, 0.87, 14.14], [-0.054, 2.285, 17.801], [8.892, 9.104, 19.053], [3.859, 9.346, 16.425], [2.994, 2.672, 17.504], [2.745, 7.428, 15.621], [0.386, 6.518, 15.773], [1.431, 6.885, 11.777], [5.162, 1.957, 17.746], [7.476, 4.965, 17.976], [4.004, 8.994, 11.629], [6.547, 4.168, 13.973], [8.63, 9.211, 14.618]]}, "notes_on_the_results": {"known_limit": "Where our DFT code holds a lanthanide's 4f shell in the core, it uses pslibrary's PAW files with an added f projector. That projector was set by agreement with VASP, so a repeat in VASP isn't wholly independent. "}, "run_times": ["melt and quench of 2 cells with the learned potential PET-MAD, 64 runs (164 atoms): 1,977 to 4,476 s each on 4 vCPUs (AMD EPYC, Intel Xeon).", "r²SCAN relaxation in our DFT code, 128 runs (164 atoms): 141 to 1,120 s each on 16 vCPUs (AMD EPYC, Intel Xeon).", "HSE06 single point in our DFT code, 4 runs (164 atoms): 504 to 854 s each on 16 vCPUs (AMD EPYC, Intel Xeon)."]}